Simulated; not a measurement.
{"formula": "CsIr2Sb2", "space_group": "I4/mmm", "property": "electric field gradients and quadrupole couplings", "method": {"name": "r²SCAN+rVV10", "program": "dft", "known_error": "These runs use's own PAW data, which differ from the ground state's."}, "notes": ["The gradients are for atoms at rest. Vzz is the tensor's principal value of largest size. A coupling is the size of eQVzz/h, for the isotope's tabulated quadrupole moment Q (Stone, IAEA, INDC(NDS)-0833, 2021).", "Spin–orbit coupling is left out, which can move the gradients at and beside Ir and Sb. In our tests it moved some heavy elements' by next to nothing, and Bi's in Bi₂Se₃ by over half."], "caution": "Some of these results are doubtful; see the notes after them.", "values": {"sites": {"Cs": {"Vzz_1e21_V_per_m2": -7.29, "asymmetry": 0.0, "isotope": "133Cs", "quadrupole_coupling_size_MHz": 0.604, "highest_NQR_line_MHz": 0.129}, "Ir": {"Vzz_1e21_V_per_m2": 12.8, "asymmetry": 0.0, "Vzz_axis": "along c", "isotope": "191Ir", "quadrupole_coupling_size_MHz": 252, "highest_NQR_line_MHz": 126}, "Sb": {"Vzz_1e21_V_per_m2": -11.1, "asymmetry": 0.0, "isotope": "121Sb", "quadrupole_coupling_size_MHz": 145, "highest_NQR_line_MHz": 43.6}}}, "structure": {"cell": {"a": 4.166, "c": 15.716}, "sites": [["Cs", "2a", 0, 0, 0], ["Ir", "4d", 0, 0.5, 0.25], ["Sb", "4e", 0, 0, 0.3481]], "relaxed_in": "r²SCAN+rVV10", "starting_structure": "a calculated one, made by putting other elements into a structure from the Materials Project or the Crystallography Open Database and relaxing it with the learned potential PET-OMat"}, "ground_state": {"method": "r²SCAN+rVV10", "program": "dft", "energy_above_hull_meV_per_atom": 11, "magnetic_order": "none"}, "notes_on_the_results": {"notes": ["By Löwdin's projections in the DFT code, Ir's d orbitals hold 8.17 electrons, and dxy + dx²−y² − (dxz + dyz)/2 − dz² is −0.16, with z along the axis of Vzz. These counts move charge from anions to cations, so they compare only between sites with like neighbours, and to about 0.03 electron. A positive imbalance makes Vzz more positive, but uneven p orbitals, which aren't counted, often outweigh it.", "The gradient at Ir is less sure than the known error says.", "At Cs and Sb, a coarser mesh of k-points may change the gradient by up to a quarter, or by 0.04 × 10²¹ V/m² where it is small."]}, "run_times": {"this_property": ["r²SCAN+rVV10 single point with electric field gradients (5 atoms, 3,087 k-points): 51 s on 4 vCPUs (Intel Xeon).", "r²SCAN+rVV10 single point with electric field gradients on a coarser k-mesh as a check (5 atoms, 1,600 k-points): 18 s on 4 vCPUs (Intel Xeon).", "r²SCAN+rVV10 single point (5 atoms, 800 k-points): 9 s on 4 vCPUs (AMD EPYC).", "Together these used 5.2 vCPU-minutes."]}}